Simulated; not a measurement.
{"formula": "C9H9NO2S", "space_group": "P-1", "property": "Bader charges", "method": {"name": "r²SCAN+rVV10, with Bader's analysis of the density", "program": "our DFT code", "known_error": "In our tests on over 100 crystals, our DFT code's and VASP's mean charges of an element differed by 0.01 e in the median, and by about 0.3 e at most, in perchlorates, where our DFT code's match a calculation with all the electrons."}, "notes": ["Sites are numbered by element in the order of the structure's list, and are given only where an element's atoms differ by 0.05 e or more.", "A Bader charge is not an oxidation state: in a salt it's usually smaller, and in an alloy it also counts how the atoms share the space.", "Our own script averages the atoms' charges, and gives any maximum of the density on a bond between two like atoms of a non-metal or metalloid to those atoms.", "The remaining notes are on the crystal's structure and ground state.", "In a crystal of molecules, the gap in r²SCAN+rVV10 was typically 35 to 45% narrower than by G₀W₀ in our tests."], "structure": {"cell": {"a": 5.435, "b": 8.09, "c": 10.355, "alpha": 79.96, "beta": 85.8, "gamma": 74.44}, "sites": [["C", "2i", 0.0216, 0.1238, 0.215], ["C", "2i", 0.0325, 0.8392, 0.1686], ["C", "2i", 0.1377, 0.9809, 0.1546], ["C", "2i", 0.1559, 0.6801, 0.1059], ["C", "2i", 0.1929, 0.1583, 0.7568], ["C", "2i", 0.1873, 0.7185, 0.4945], ["C", "2i", 0.2027, 0.8761, 0.7114], ["C", "2i", 0.3108, 0.0159, 0.6966], ["C", "2i", 0.3883, 0.6924, 0.0315], ["H", "2i", -0.0116, 0.7229, 0.5215], ["H", "2i", 0.0206, 0.6585, 0.0411], ["H", "2i", 0.1044, 0.2334, 0.2029], ["H", "2i", 0.2045, 0.838, 0.4317], ["H", "2i", 0.2026, 0.5635, 0.1809], ["H", "2i", 0.2739, 0.2689, 0.7454], ["H", "2i", 0.274, 0.6058, 0.4467], ["H", "2i", 0.311, 0.982, 0.096], ["H", "2i", 0.4866, 0.0116, 0.6394], ["O", "2i", 0.3161, 0.5385, 0.725], ["O", "2i", 0.3839, 0.3018, 0.3965], ["N", "2i", 0.4272, 0.2933, 0.0267], ["S", "2i", 0.3553, 0.6914, 0.6393]], "relaxed_in": "r²SCAN+rVV10", "starting_structure": "a measured one from the Crystallography Open Database"}, "values": {"mean_charges_e": {"C": 0.06, "H": 0.11, "O": -1.39, "N": -1.32, "S": 2.62}, "charges_of_unlike_sites_e": {"C1": -0.02, "C2": -0.02, "C3": -0.03, "C4": 0.09, "C5": -0.02, "C6": -0.22, "C7": -0.23, "C8": -0.01, "C9": 0.98, "H1": 0.14, "H2": 0.13, "H3": 0.12, "H4": 0.07, "H5": 0.12, "H6": 0.11, "H7": 0.1, "H8": 0.09, "H9": 0.08}, "mean_basin_volumes_Å3": {"C": 10.3, "H": 6.1, "O": 19.1, "N": 21.1, "S": 6.9}}, "ground_state": {"method": "r²SCAN+rVV10", "program": "our DFT code", "energy_above_hull_meV_per_atom": 246, "magnetic_order": "none"}, "notes_on_the_results": {"notes": ["The remaining notes are on the crystal's structure and ground state.", "Its volume ends 7% smaller than in the measured structure from which it began. The calculation leaves out thermal and zero-point expansion."]}, "run_times": {"this_property": ["Our DFT code, r²SCAN+rVV10 single point with Bader charges (44 atoms, 105 k-points): 16 s on 16 vCPUs (AMD EPYC)."]}}